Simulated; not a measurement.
{"formula": "Si", "space_group": "Fd-3m", "property": "electronic permittivity and Born charges", "method": {"name": "HSE06 perturbation theory, with the ions held, on the structure from r²SCAN", "program": "dft", "known_error": "In our tests of HSE06 on 19 crystals without moments, the electronic permittivity was typically 2% from the measured one, and at worst 35% too low."}, "notes": ["The Born charges are zero by symmetry.", "The indices and the reflectance, at normal incidence, hold well below the gap and above the vibrations, and the polarisability is by Clausius and Mossotti's relation.", "The structure's stability wasn't tested in HSE06."], "caution": "Some of these results are doubtful; see the notes after them.", "values": {"electronic_permittivity": 11.2, "refractive_index": 3.34, "principal_refractive_indices": [3.341, 3.341, 3.341], "birefringence": 0.0, "reflectance_below_the_gap": 0.291, "electronic_polarisability_Å3_per_formula_unit": 3.72, "electronic_permittivity_tensor": [[11.2, 0, 0], [0, 11.2, 0], [0, 0, 11.2]], "born_charges_e": [{"site": "Si", "mean": 0.0}]}, "measured": ["The measured refractive index is 3.422, for light of 5.5 μm, at 295 K, by refraction through a prism, on optical-grade silicon (Frey et al., arXiv:physics/0606168, 2006).", "An index that is measured with visible or near-infrared light lies above its long-wavelength limit, and the more so the nearer the light is to the gap.", "Measured: electronic permittivity 11.7 (cubic).", "Measured: electronic permittivity 12.", "Measured: refractive index 3.5 (mid-infrared).", "Measured: refractive index 3.5 (at 1300 nm).", "Measured: refractive index 3.45 (diamond, 298 K)."], "structure": {"origin_choice": 2, "cell": {"a": 5.444}, "sites": [["Si", "8a", 0.125, 0.125, 0.125]], "relaxed_in": "r²SCAN", "starting_structure": "a measured one from the Crystallography Open Database"}, "ground_state": {"method": "r²SCAN", "program": "dft", "energy_above_hull_meV_per_atom": 0, "magnetic_order": "none"}, "notes_on_the_results": {"notes": ["Where the gap without exact exchange is narrow or closed, as it is here, HSE06's electronic permittivity can be far off.", "The remaining notes are on the crystal's structure and ground state.", "At its size, the gap in r²SCAN is typically 20 to 40% too narrow, by our tests, and can be under half the real one."]}, "run_times": {"this_property": ["HSE06 single point (2 atoms, 5×5×5 k-mesh): 4 s on 16 vCPUs (AMD EPYC).", "HSE06 DFPT permittivity and Born charges with their ground state (2 atoms, 5×5×5 k-mesh, 6×6×6 k-mesh for the field's response in a reduced basis, 3×3×3 k-mesh for the exact exchange in that response): 31 s on 16 vCPUs (AMD EPYC).", "Together these used 9.3 vCPU-minutes."]}}